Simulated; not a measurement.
{"formula": "Ba2LuTaO6", "space_group": "Fm-3m", "property": "band gap", "method": {"name": "HSE06, without phonons or spin–orbit coupling, but for the values that name the coupling", "program": "dft"}, "notes": ["The change that spin–orbit coupling makes to the gap is from HSE06 made self-consistent with it."], "values": {"band_gap_eV": 5.05, "gap_type": "direct", "valence_top_at": "Γ", "conduction_bottom_at": "Γ", "least_direct_gap_eV": 5.05, "band_gap_with_spin_orbit_eV": 4.96, "least_direct_gap_with_spin_orbit_eV": 4.96}, "structure": {"cell": {"a": 8.385}, "sites": [["Ba", "8c", 0.25, 0.25, 0.25], ["Lu", "4a", 0, 0, 0], ["Ta", "4b", 0.5, 0.5, 0.5], ["O", "24e", 0.2621, 0, 0]], "relaxed_in": "r²SCAN", "starting_structure": "a calculated one from the Materials Project"}, "ground_state": {"method": "r²SCAN", "program": "dft", "energy_above_hull_meV_per_atom": 0, "band_gap_eV": 3.96, "band_gap_with_spin_orbit_eV": 3.73, "magnetic_order": "none"}, "notes_on_the_results": {"on_the_method": {"known_error": "In our tests on 35 oxides of early transition metals to which it gave over 4 eV, HSE06's gap was always wider than the measured one, mostly an edge of absorption, by 1.0 eV on average."}}, "run_times": {"this_property": ["HSE06 single point with band energies (10 atoms, 4×4×4 k-mesh, bands at 1 k-point): 13 s on 16 vCPUs (AMD EPYC).", "HSE06 single point (10 atoms, 3×3×3 k-mesh): 5 s on 16 vCPUs (AMD EPYC).", "HSE06+SOC single point (10 atoms, 3×3×3 k-mesh): 32 s on 16 vCPUs (AMD EPYC).", "Together these used 13 vCPU-minutes."]}}